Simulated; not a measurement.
{"formula": "CuFeTeO6", "space_group": "P4_2nm", "property": "orbital make-up of the electronic states", "method": {"name": "r²SCAN+U (U = 3 eV on Cu and 2.5 eV on Fe), with Löwdin's projections of the states", "program": "our DFT code", "known_error": "In our tests on eleven compounds of Cr to Ni, VASP's U, which acts on other orbitals than our DFT code's, gave the d states 1 to 9 points more of the valence edge, in one made the lowest empty state another band's, and moved the d states' centre up by up to 0.4 eV and the anion's p down by up to 0.6 in the five where those were compared, while another choice of orbitals often changes a share by 10 to 60% of itself."}, "notes": ["Our DFT code projects the states on free atoms' orbitals, made orthogonal by Löwdin's method, and our own script averages over energy, so counts and shares are approximate.", "A shell's centre is the mean energy of the middle 80% of its filled states, over all its element's atoms, and its marks are the means around their 10% and 90% points. Its count includes its share of the bonds, so a formally empty shell has one too.", "What a shell has below the lowest energy that is counted, as in the 2s bands of N, O and F, is left out, so its count can be short.", "Energies are from the valence-band top, and states are counted down to −12 eV, or −17 for Te 5s. A shell may have gaps between its marks, so its centre is a mean and needn't be a level. Weight in a distant band can pull a mark far out, and the centre too.", "The U lowers the filled states of the shell that it acts on and raises the empty ones, so these figures depend on its size.", "The shares of the highest filled and the lowest empty state are means over any states that are degenerate with them. Those within 0.3 eV can differ, since a flatter band nearby can outweigh that state.", "The rest of the states lies in shells that aren't named, such as most elements' outer s, or in no orbital, as between the atoms. Most metals' empty p shells aren't projected on, so their neighbours' counts and shares take in part of that weight.", "These states are calculated without spin–orbit coupling, which would split Te 5p.", "The remaining notes are on the crystal's structure and ground state.", "In our tests on ten oxides and oxychlorides of divalent Cu, the gap in r²SCAN with a U missed measured ones by 0.4 eV on average, and was from 1.0 too narrow to 0.4 too wide.", "r²SCAN+U can choose the wrong magnetic order, or give one to a crystal that really has none.", "Where Cu is beyond divalent, the gap and the moments can be false: r²SCAN with a U gave both to LaCuO₃, whose films are paramagnetic metals (Wang et al., arXiv:2504.07369, 2025)."], "values": {"filled_shells": {"Cu 3d": {"electrons_per_atom": 8.9, "centre_eV": -4.79, "lower_mark_eV": -6.7, "upper_mark_eV": -2.3}, "Fe 3d": {"electrons_per_atom": 5.6, "centre_eV": -5.79, "lower_mark_eV": -7.3, "upper_mark_eV": -1.9}, "Te 5s": {"electrons_per_atom": 0.7, "centre_eV": -10.04, "lower_mark_eV": -10.3, "upper_mark_eV": -7.2}, "Te 5p": {"electrons_per_atom": 1.2, "centre_eV": -5.79, "lower_mark_eV": -7.4, "upper_mark_eV": -3.0}, "O 2p": {"electrons_per_atom": 5.1, "centre_eV": -2.94, "lower_mark_eV": -6.6, "upper_mark_eV": -0.7}}, "shares_within_0.3_eV_of_the_valence_band_top_percent": {"O 2p": 82, "Fe 3d": 11, "Cu 3d": 4, "the rest": 3}, "shares_within_0.3_eV_of_the_conduction_band_bottom_percent": {"Cu 3d": 55, "O 2p": 35, "Te 5p": 1, "Fe 3d": 1, "Te 5s": 1, "the rest": 7}, "shares_of_the_highest_filled_state_percent": {"O 2p": 99}, "shares_of_the_lowest_empty_state_percent": {"Cu 3d": 63, "O 2p": 24, "Te 5p": 4, "Fe 3d": 1, "the rest": 8}, "other_spins_edge_below_the_valence_band_top_eV": 0.03, "other_spins_edge_above_the_conduction_band_bottom_eV": 1.58, "top_and_bottom_have_opposite_spins": true}, "structure": {"cell": {"a": 4.572, "c": 9.066}, "sites": [["Cu", "2a", 0, 0, 0], ["Fe", "2a", 0, 0, 0.3312], ["Te", "2a", 0, 0, 0.6658], ["O", "4c", 0.1936, 0.1936, 0.5034], ["O", "4c", 0.1921, 0.1921, 0.8289], ["O", "4c", 0.2007, 0.2007, 0.1666]], "relaxed_in": "r²SCAN+U (U = 3 eV on Cu and 2.5 eV on Fe)", "starting_structure": "a calculated one from the Alexandria database"}, "ground_state": {"method": "r²SCAN+U", "program": "our DFT code", "energy_above_hull_meV_per_atom": 46, "magnetic_order": "ferrimagnetic"}, "run_times": {"this_property": ["Our DFT code, r²SCAN+U single point with density of states (18 atoms, 196 k-points, 864-point k-mesh for the density of states, spin-polarised): 77 s on 16 vCPUs (AMD EPYC)."]}}